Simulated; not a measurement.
{"step": "Ru(tmm)(CO)3* → Ru(CO)3* + tmm*", "covered_by": "Al*, 24 in the cell, or 14.9 a nm²", "abbreviations": {"tmm": "trimethylenemethane, C4H6"}, "face": "RuAl(100)", "about": "Part of a network of reactions for the thermal atomic layer deposition of RuAl on itself. The slab was cut from the crystal at rev-vdW-DF2's lattice (a = 2.993 Å), and is 8.8 Å thick, with its lowest 57% of atoms held and Al outermost. In rev-vdW-DF2 it had the lowest surface energy of 8 endings of 5 low-index faces that aren't polar, each in its smallest cell, at chemical potentials midway between those of the film's equilibria with its two neighbouring solids. In rev-vdW-DF2's tests of this slab with Cl, CO and an adatom, a finer k-mesh than the energies' moved an energy of adsorption by up to 0.02 eV (0.9%), a wider cell (where the site was the same) by 0.02 eV (0.9%), and more held layers by 0.02 eV (1.2%), where the percentages are of those energies' mean size.", "method": "Plane-wave PAW DFT in our DFT code. rev-vdW-DF2 made the structures and vibrations, from starts that learned potentials proposed, and r²SCAN+rVV10, optB88-vdW and RPBE are single points on those structures. optB88-vdW is close kin to rev-vdW-DF2, so their agreement shows little. RPBE has no dispersion, so it binds large fragments too weakly, to the slab and to each other. A star marks what is adsorbed. Energies are electronic, with no zero-point energy unless they say so. PET-MAD ran with D3 dispersion. The slab is Al72Ru54, with its lowest 72 atoms held, in a cell of 1.61 nm² by 30 Å, with a dipole correction. Its k-mesh is 2×2 shifted for structures and 3×3 for energies, which are extrapolated from a Gaussian smearing of 0.2 eV. Each energy had a search for lower electronic states. rev-vdW-DF2's also tested for a magnet, and the other methods have spin only where it found one. In a bond or a structure the slab's atoms are marked (s) and the layer's (l), and z is from the slab's highest atom under the layer alone. Atoms count as bonded within 1.22 times the sum of their covalent radii plus 0.1 Å, and hollows of different stacking aren't told apart. Wavenumbers are with the slab held still, so by the reduced mass the stretch of a bond to one of its atoms is too low, by up to about half where that atom is much the lighter. The layer is held still too, so the stretch of a heavy atom's bond to one of its light atoms can be several times too low. The layer serves as the surface. Its atoms stay near their places in the lowest arrangement found in which all touch the slab, and none of the slab's moves by over about 1.8 Å. Each energy is taken against that layer alone. Whatever the equation names is added to the whole layer. Whether such a layer would form, or last at a process's temperature, isn't tested here. Each reactant and product is at its lowest found, in a cell of its own with the whole layer.", "the_layer_alone_in_rev-vdW-DF2": {"copies_by_their_bonds": {"Al to 4 Al and 1 Ru": 12, "Al to 4 Al": 6, "no bond to the slab": 6}, "contacts_of_bonding_length_between_copies": {"Al–Al": 60}}, "search": "The learned potential PET-MAD began 32 scans, and refined the lowest. Another search began from a low pose of Ru(tmm)(CO)3* that DFT had relaxed. DFT tried only the lowest few paths, and a lower one may exist. Moves between sites are taken to be faster than the step.", "known_errors": ["Against 15 barriers of small molecules on Ru, Rh, Ir and NiAl, derived from measurements (three are those of functionals that match molecular beams, one of them RPBE), the mean absolute error was 0.41 eV (46% of the mean size) in rev-vdW-DF2, 0.50 (55%) in r²SCAN+rVV10, 0.35 (39%) in optB88-vdW and 0.16 (18%) in RPBE. On average rev-vdW-DF2 put the 7 from the gas 0.56 eV (77%) too low, the 5 splittings on the surface 0.29 eV (31%) too low and the 3 recombinations 0.28 eV (22%) too high. In rev-vdW-DF2, 29 differences between them of over 0.2 eV (0.87 on average) were 58% off, and 86% had the right sign. So rev-vdW-DF2 missed our pass mark (0.2 eV and 25%, with differences under 50% off and 85% right in sign). RPBE met it. Trends between faces are barely tested. No measured case had a halogen, a precursor or a large ligand, or was on Mo or a silicide.", "In all 26 whole reactions that were checked against tabulated enthalpies (of metal halides, carbonyls and RuO₄), all four methods put the way from the gaseous precursor to the film too far uphill, by a mean 1.6 to 1.9 eV a molecule (47% to 57% of the mean size). Their spread doesn't show this error, and how it's shared among the steps is unknown.", "That check is of clean faces. Among spectators only two values were checked, water's binding among O on Ru and CO's barrier to burning among O on Rh (with 0.44 of a layer, against the measured 0.5), and the mean absolute error was 0.18 eV (20% of the mean size) in rev-vdW-DF2, 0.33 (37%) in r²SCAN+rVV10, 0.18 (21%) in optB88-vdW and 0.27 (30%) in RPBE. These are too few for a pass.", "A lower arrangement may exist. A fragment that is no step's reactant has seldom had such a start.", "Of 161 random states and tops on covered faces, a search twice as long from another seed found one lower by over 0.1 eV for 29 (18%), by 1.12 eV at most, and only a higher one for 25. It found one for 1 of the 2 that had none.", "In 14 random cases with no spin in the narrower cells, VASP's r²SCAN+rVV10 gave the saddles' heights over their two ends within 0.008 eV of this program's on average (1.0% of their mean size), and 0.04 eV at worst."], "outcome": "On the lowest proposed path DFT couldn't converge this step's saddle, so the barrier is only an estimate, which may be too high or too low. The top is no stationary point: DFT relaxed it with its reacting coordinates held where PET-MAD's path was highest, and with springs on any other bond within the adsorbate that was about to part. ", "top_above_the_reactants_eV": {"clean": {"rev-vdW-DF2": 0.27, "r²SCAN+rVV10": 0.34, "optB88-vdW": 0.27, "RPBE": 0.3}}, "top_above_the_free_molecule_eV": {"clean": {"rev-vdW-DF2": -1.27, "r²SCAN+rVV10": -1.19, "optB88-vdW": -1.43, "RPBE": 0.05}}, "in_rev-vdW-DF2": {"apart": {"Ru(tmm)(CO)3*": "Ru to 3 Al; C to 1 Al (×2); C to 3 Al (×2); O to 2 Al (×2)"}, "at_the_top": {"bonds_to_the_slab_Å": {"Ru1–Al(l)": [2.55, 2.58, 2.6], "C6–Al(l)": [2.02], "C14–Al(l)": [2.15, 2.23, 2.45], "O15–Al(l)": [1.8], "C16–Al(l)": [2.0, 2.07, 2.42], "C16–Al(s)": [2.09], "O17–Al(l)": [1.85, 1.85]}, "own_bonds_Å": {"C2–C5": 1.36, "C5–C6": 1.5, "Ru1–C9": 2.13, "C5–C9": 1.49, "Ru1–C12": 1.89, "C12–O13": 1.16, "Ru1–C14": 2.0, "C14–O15": 1.33, "Ru1–C16": 2.26, "C16–O17": 1.49}, "bader_charge_e": -5.97, "bader_charges_e": {"Ru1": -0.19, "C2": -0.1, "C5": -0.02, "C6": -0.6, "C9": -0.14, "C12": 0.83, "O13": -1.13, "C14": -0.42, "O15": -1.31, "C16": -1.52, "O17": -1.42}, "work_function_eV": {"the_layer_alone": 4.27, "with_it": 4.55}, "wavenumbers_cm-1": "50 62 79 83 97 117 128 141 177 230 263 293 341 343 365 375 423 458 484 492 502 503 522 543 550 596 629 658 677 737 797 813 836 947 1011 1051 1073 1080 1095 1243 1361 1394 1417 1544 1934 2926 2967 2993 3023 3026 3111"}}, "notes": ["Ru(tmm)(CO)3* is bound differently on the clean face (Ru to 1 Al; C to 1 Al; O to 1 Al (×2)), so the two faces' values are of unlike states.", "On the clean face, the reactants are still whole on both sides of the saddle, so it only changes how they're bound.", "In RPBE the reactant lies above the free molecule at this structure, so barriers and rates from that state mean little there."], "doubts": ["Some of these results are doubtful; see the notes after them."], "notes_on_the_results": {"doubts": ["Ru(tmm)(CO)3* moves an atom of the slab or the layer by 0.94 Å, so it doesn't simply lie on the face as that was cut.", "In rev-vdW-DF2 1 of 5 starts of Ru(tmm)(CO)3* didn't stay as they were. The lowest of those moved an atom of the surface by 2.0 Å, 0.41 eV above the given state.", "The top moves an atom of the slab or the layer by 1.08 Å, so it doesn't simply lie on the face as that was cut.", "The layer itself may not last. In rev-vdW-DF2 a structure of it in which a copy rose out of contact with the slab lay 0.27 eV lower, and was set aside."]}, "run_times": ["a search for a fragment's layers with the learned potential PET-MAD (162 atoms): 1,801 s on 16 vCPUs (AMD EPYC).", "anneals by molecular dynamics, and relaxations with a learned potential, and not DFT (150 atoms): 136 s on one shared H100.", "relaxations with a learned potential, and not DFT (150 atoms): 1 s on one shared H100.", "rev-vdW-DF2 relaxation of a slab in our DFT code, 5 runs (150 atoms): 68 to 233 s each on 16 vCPUs (AMD EPYC, Intel Xeon).", "rev-vdW-DF2 single point on a slab in our DFT code, with a search for lower electronic states, 4 runs (150 to 167 atoms): 82 to 552 s each on 16 vCPUs (AMD EPYC, Intel Xeon).", "a search for a fragment's poses with the learned potential PET-MAD (167 atoms): 2,856 s on 16 vCPUs (AMD EPYC).", "a search for a step's saddles with the learned potential PET-MAD, 2 runs (167 atoms): 4,741 to 8,278 s each on 16 vCPUs (AMD EPYC, Intel Xeon).", "rev-vdW-DF2 search for a saddle and its ends in our DFT code, with the learned potential PET-MAD choosing the steps, 2 runs (167 atoms): 4,215 to 5,032 s each on 16 vCPUs (AMD EPYC).", "r²SCAN+rVV10 single point on a slab in our DFT code, with a search for lower electronic states, 2 runs (150 to 167 atoms): 305 to 655 s each on 16 vCPUs (AMD EPYC, Intel Xeon).", "optB88-vdW single point on a slab in our DFT code, with a search for lower electronic states, 2 runs (150 to 167 atoms): 96 to 132 s each on 16 vCPUs (AMD EPYC).", "RPBE single point on a slab in our DFT code, with a search for lower electronic states, 2 runs (150 to 167 atoms): 90 to 422 s each on 16 vCPUs (Intel Xeon).", "rev-vdW-DF2 force constants of an adsorbate by finite differences in our DFT code, 3 runs (167 atoms): 1,415 to 2,329 s each on 16 vCPUs (Intel Xeon)."]}